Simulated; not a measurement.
{"formula": "Nb5Te4", "space_group": "I4/m", "property": "core-level shift in X-ray photoemission", "of": {"line": "Te 3d", "reference": "NiTe₂, in space group 164"}, "method": {"name": "r²SCAN without spin–orbit coupling, with a core electron lifted to the Fermi level on one atom in a supercell of 27 atoms, and the valence electrons relaxed (ΔSCF). Our own script subtracts the reference crystal's result", "program": "VASP 6.6.1", "known_error": "In our tests on 43 lines of metals it missed the measured shifts by 0.3 eV on average, and Pd's and Pt's in intermetallics were about 0.6 too high."}, "notes": ["A positive shift is a higher binding energy than the reference's. The initial-state part is from the level's depth in the ground state, and the screening part is positive where the hole is screened less well than in the reference. Satellites, vibrations and surfaces are left out.", "The level's depth is from the crystal's own cell, and the screening part from two runs of the supercell with the same settings, with the hole and without. There the hole's atom is a species of its own, and the others may have softer PAW files.", "The reference was calculated at its measured structure.", "The remaining notes are on the crystal's structure and ground state.", "A real form can lie above another if it is made at high pressure or temperature. DFT can also misrank two forms, as r²SCAN puts rutile above anatase, and hcp Co above bcc."], "values": {"binding_energy_from_the_fermi_level_eV": 573.49, "binding_energy_shift_eV": 0.87, "initial_state_part_eV": 0.34, "screening_part_eV": 0.53, "counted_from": "the Fermi level", "reference_counted_from": "the Fermi level"}, "structure": {"cell": {"a": 10.377, "c": 3.709}, "sites": [["Nb", "2a", 0, 0, 0], ["Nb", "8h", 0.3131, 0.382, 0], ["Te", "8h", 0.0624, 0.2844, 0]], "relaxed_in": "r²SCAN", "starting_structure": "a measured one from the Crystallography Open Database"}, "ground_state": {"method": "r²SCAN", "program": "our DFT code", "energy_above_hull_meV_per_atom": 17, "magnetic_order": "none"}, "notes_on_the_results": {"notes": ["The remaining notes are on the crystal's structure and ground state.", "The crystal lies 17 meV per atom above another structure of this formula, one from the Materials Project in space group I4/m too, with much the same sites but 8% larger in volume."]}, "run_times": {"this_property": ["VASP, r²SCAN ground state with its core levels, 2 runs: 87 s (3 atoms, 3,757 k-points) and 2.7 min (9 atoms, 648 k-points) on 16 vCPUs (AMD EPYC).", "VASP, r²SCAN ΔSCF core-level binding energy from a ground state and a core-hole run, 2 runs: 8.1 min (27 atoms, 45 k-points) and 10 min (54 atoms, 25 k-points) on 16 vCPUs.", "Together these used 6.0 vCPU-hours.", "Its runs, timed or not, include those on its reference."]}}